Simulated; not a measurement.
{"material": "amorphous SiO₂/largely crystalline HfO₂ with an oxide layer of 75% Nb and 25% Sc", "family": "dipole layers between amorphous silica and largely crystalline hafnia", "design": {"dopant": "Sc", "codopant": "Nb", "share": 75}, "added_cations_1e14_per_cm2": {"Nb": 5.44, "Sc": 1.81}, "method": "Learned potentials made this structure. NEP89 quenched the two films, and PET-MAD relaxed them, and then, with every mass set to 25 u, melted the middle of the stack at 5000 K, held it at 3200 K for 4.5 ps, cooled it to 1400 K in 9 ps and then to 100 K, and relaxed it. r²SCAN at 500 eV (PAW, Γ point, dipole correction) then relaxed it for up to 12 steps, towards 0.12 eV/Å. Atoms tagged 0 stayed where the potentials put them, and those tagged 2 moved as one body. The undoped stacks' and crystalline oxides' values were calculated beforehand in the DFT code, with the same PAW files. A threshold shift is the vacuum step of a blank, which is the same stack with a layer of HfO₂, less this stack's.", "check_against_measurements": "This method missed its check: for six elements, differences between mean shifts were 0.32 V off, where 0.25 was allowed and predicting no change gives 0.44. That supports a large change's direction, and not its size. The other quantities are unchecked. No measured shift was compared for Nb. Measured with Sc alone, in other stacks: −0.05 V for a whole film of its oxide, with fixed charge taken out (Adachi et al., ECS Transactions 11(4), 157, 2007).", "limits": "There is no silicon channel, gate metal or fixed charge, and the layer was put at the interface by hand. The potentials have no explicit long-range electrostatics. PET-MAD's energies favour large dipoles more than r²SCAN's do, so it probably exaggerates differences between layers. The slab's free faces can set its gap. The melt's height is fixed by an assumed volume for each oxide, which the added thickness mostly repeats.", "note": "This is one small glass. Its step scatters from glass to glass by 0.6 to 1.2 V, depending on the layer, so only the mean of many is a prediction. A state's shares are as the DFT code divides it among the atoms, and another division would give other shares.", "zero_of_the_shifts": "The blank only adds HfO₂ to HfO₂, which should shift nothing, yet its vacuum step lies 0.26 ± 0.05 V from that of the stack with no layer, for an unknown cause. So the zero of these shifts is unsure by about that much, and those from the blank were mostly more negative than the measured ones. This layer's mean shift is negative from the blank and positive from the stack with no layer, so the calculation doesn't show which way it moves a threshold.", "threshold_shift_of_all_cells_V": {"mean": -0.205, "standard_error": 0.066, "cells": 126, "mean_from_the_stack_with_no_layer": 0.056}, "r2SCAN": {"vacuum_step_hafnia_less_silica_eV": -0.132, "slab_gap_eV": 2.437, "highest_filled_state_shares": {"O": 0.96, "Si": 0.0, "Hf": 0.04, "Nb": 0.0, "Sc": 0.0}, "lowest_empty_state_shares": {"O": 0.32, "Si": 0.01, "Hf": 0.0, "Nb": 0.64, "Sc": 0.02}, "threshold_shift_V": -1.219, "largest_force_left_eV_per_angstrom": 0.16, "dopants": {"Nb": {"effective_coordination_number": 4.37, "oxygen_bond_angstrom": 1.888, "share_of_its_oxygens_on_Si": 0.26, "share_of_its_oxygens_on_Hf": 0.48}, "Sc": {"effective_coordination_number": 4.85, "oxygen_bond_angstrom": 2.073, "share_of_its_oxygens_on_Si": 0.0, "share_of_its_oxygens_on_Hf": 0.73}}, "Si_O_Si_bridges": 45, "oxygens_on_one_Si": 6, "O_O_bonds": 0}, "structure_from_the_learned_potentials": {"cell_angstrom": [10.5, 10.5, 30.0], "elements": "O O O O Si O O Si O Si O Si O O O O O Si Si O O Si Si Si O Si O O O Si O O O Si Si O O O Si O Si O O Si O Si O O Si O O O O O Si O O O O O O Si O Si Si O O O Si O O Si O O Hf O O O O O Hf O Hf Hf O O O Hf Hf O Hf Hf O O Hf Hf O O O O O O O O O Hf O O Hf Hf O O O O O O O Hf O O O Hf Hf Hf O Hf Hf O O O Hf O O O Hf O O O Hf O Hf O Hf O O O Nb Nb O O O O O O Sc Nb Nb O Sc O O O Nb O O O Nb O O O", "tags": "11101010110011101010101001111111010100000111000000000001100111001111000111221212221211212222211111112212122121221211212111211122221221122111212211111111111111111111111111", "positions_angstrom": [[3.38, 5.449, 11.624], [7.795, 8.375, 9.892], [9.871, 2.326, 12.256], [5.884, 2.443, 5.768], [0.783, 2.591, 11.53], [0.564, 1.267, 5.683], [7.28, 1.679, 12.437], [8.22, 1.629, 8.568], [8.287, 5.968, 9.874], [4.89, 5.296, 10.956], [4.979, 0.571, 7.534], [3.121, 4.092, 7.951], [6.646, 9.524, 11.999], [0.584, 8.973, 10.092], [0.158, 7.248, 12.129], [8.508, 2.124, 5.529], [9.199, 9.426, 11.818], [9.2, 8.319, 6.146], [1.595, 8.016, 9.272], [8.0, 7.351, 5.54], [5.604, 1.112, 10.007], [5.835, 0.018, 8.787], [7.862, 8.593, 11.49], [1.862, 1.843, 9.046], [3.276, 1.653, 5.9], [4.458, 7.823, 9.278], [8.381, 2.11, 10.094], [3.11, 4.927, 9.297], [6.176, 5.449, 11.922], [2.132, 5.282, 10.552], [8.322, 4.207, 11.796], [1.315, 6.512, 9.865], [7.012, 6.582, 7.816], [7.706, 5.646, 11.387], [3.934, 6.487, 6.438], [3.068, 8.416, 9.83], [9.583, 1.3, 7.765], [5.411, 6.386, 5.744], [4.66, 1.943, 6.718], [0.157, 7.94, 5.496], [6.974, 6.236, 6.215], [1.091, 9.633, 12.721], [3.21, 1.987, 9.909], [8.39, 2.573, 11.646], [1.915, 0.639, 7.954], [9.534, 1.0, 6.162], [1.792, 3.168, 8.083], [2.84, 7.321, 5.579], [8.152, 7.243, 8.777], [7.395, 0.229, 8.38], [2.162, 9.77, 5.693], [4.149, 7.168, 7.88], [7.429, 4.682, 5.897], [3.195, 5.057, 6.663], [1.643, 8.293, 6.076], [4.481, 2.471, 12.059], [5.142, 6.677, 10.136], [9.048, 9.944, 5.894], [7.467, 2.858, 7.81], [8.062, 7.075, 12.246], [5.23, 3.876, 10.186], [6.549, 0.32, 13.022], [4.41, 3.12, 7.807], [1.981, 0.748, 6.308], [4.68, 2.365, 10.467], [0.693, 1.755, 10.132], [5.469, 9.039, 9.139], [1.893, 2.006, 12.517], [7.337, 3.072, 6.202], [9.196, 7.953, 7.748], [1.437, 8.235, 7.673], [0.201, 8.83, 11.65], [4.062, 8.552, 20.799], [0.557, 8.713, 20.932], [2.303, 0.522, 24.076], [0.551, 6.92, 24.5], [5.786, 6.358, 19.046], [2.306, 9.768, 22.492], [7.835, 9.063, 17.006], [5.804, 9.776, 22.488], [9.302, 0.523, 24.074], [5.804, 7.249, 22.689], [9.343, 10.196, 20.384], [5.803, 0.526, 24.072], [7.484, 8.592, 20.694], [5.816, 1.0, 18.92], [5.803, 1.999, 22.682], [7.469, 2.152, 18.886], [7.554, 8.362, 22.972], [7.554, 4.48, 24.445], [5.803, 5.775, 24.077], [0.555, 3.108, 22.974], [4.054, 4.479, 24.448], [0.628, 3.313, 20.734], [7.532, 7.823, 18.644], [0.64, 2.168, 18.868], [5.732, 8.876, 18.723], [2.849, 6.114, 19.303], [4.005, 1.88, 17.09], [2.517, 3.5, 18.672], [0.553, 4.478, 24.445], [9.304, 7.244, 22.679], [0.599, 0.71, 20.491], [7.556, 6.922, 24.499], [8.939, 6.249, 19.202], [7.554, 3.112, 22.971], [2.303, 7.241, 22.686], [7.606, 0.69, 20.526], [4.052, 8.36, 22.976], [9.472, 4.626, 20.327], [7.554, 9.73, 24.447], [0.552, 9.728, 24.442], [9.368, 1.222, 18.726], [2.303, 1.991, 22.684], [3.827, 3.328, 20.863], [9.474, 8.587, 14.631], [4.051, 6.921, 24.504], [4.088, 7.612, 18.984], [9.304, 1.994, 22.684], [10.175, 3.977, 18.482], [0.412, 6.786, 17.401], [2.304, 4.606, 20.411], [4.053, 3.112, 22.974], [2.949, 3.561, 16.603], [2.377, 0.855, 18.816], [2.286, 10.019, 20.43], [2.303, 5.772, 24.077], [5.803, 4.527, 22.49], [4.053, 1.671, 24.5], [4.055, 9.729, 24.449], [4.147, 2.095, 19.256], [7.552, 1.673, 24.497], [9.301, 9.772, 22.489], [4.055, 0.593, 20.664], [5.872, 10.051, 20.396], [9.304, 4.521, 22.488], [0.553, 1.669, 24.503], [0.61, 5.905, 20.651], [0.457, 7.434, 19.372], [2.061, 5.28, 15.947], [9.303, 5.774, 24.071], [7.952, 3.356, 20.52], [0.554, 8.357, 22.971], [2.306, 4.52, 22.493], [7.533, 1.382, 16.819], [5.018, 0.49, 13.506], [0.849, 9.788, 14.657], [8.249, 10.495, 15.975], [1.495, 9.232, 16.337], [2.425, 0.426, 14.668], [7.333, 10.368, 14.354], [7.446, 6.362, 17.099], [1.296, 7.518, 14.514], [10.067, 0.471, 15.278], [2.558, 0.56, 16.832], [1.949, 7.067, 16.331], [6.13, 4.952, 17.783], [5.699, 3.487, 18.916], [9.191, 5.296, 17.162], [9.555, 5.613, 15.009], [9.439, 8.774, 18.952], [7.76, 3.891, 17.552], [9.989, 7.009, 13.938], [1.358, 2.145, 16.821], [3.494, 3.058, 14.668], [4.696, 4.705, 16.687], [3.497, 1.72, 13.49], [1.116, 4.156, 11.119], [3.619, 7.516, 16.937], [2.165, 8.626, 18.932]]}, "structure_after_r2SCAN": {"cell_angstrom": [10.5, 10.5, 30.0], "elements": "O O O O Si O O Si O Si O Si O O O O O Si Si O O Si Si Si O Si O O O Si O O O Si Si O O O Si O Si O O Si O Si O O Si O O O O O Si O O O O O O Si O Si Si O O O Si O O Si O O Hf O O O O O Hf O Hf Hf O O O Hf Hf O Hf Hf O O Hf Hf O O O O O O O O O Hf O O Hf Hf O O O O O O O Hf O O O Hf Hf Hf O Hf Hf O O O Hf O O O Hf O O O Hf O Hf O Hf O O O Nb Nb O O O O O O Sc Nb Nb O Sc O O O Nb O O O Nb O O O", "tags": "11101010110011101010101001111111010100000111000000000001100111001111000111221212221211212222211111112212122121221211212111211122221221122111212211111111111111111111111111", "positions_angstrom": [[3.462, 5.451, 11.608], [7.895, 8.403, 9.909], [10.012, 2.346, 12.294], [5.884, 2.443, 5.768], [0.95, 2.572, 11.612], [0.564, 1.267, 5.683], [7.475, 1.699, 12.47], [8.22, 1.629, 8.568], [8.325, 5.946, 9.816], [4.972, 5.284, 10.935], [4.979, 0.571, 7.534], [3.121, 4.092, 7.951], [6.86, 9.557, 12.108], [0.676, 8.916, 10.23], [0.426, 7.167, 12.331], [8.508, 2.124, 5.529], [9.376, 9.312, 11.97], [9.2, 8.319, 6.146], [1.624, 8.004, 9.291], [8.0, 7.351, 5.54], [5.624, 1.108, 9.994], [5.835, 0.018, 8.787], [8.008, 8.565, 11.53], [1.862, 1.843, 9.046], [3.276, 1.653, 5.9], [4.498, 7.809, 9.276], [8.465, 2.096, 10.088], [3.137, 4.936, 9.282], [6.258, 5.368, 11.889], [2.195, 5.281, 10.56], [8.448, 4.207, 11.741], [1.348, 6.489, 9.866], [7.012, 6.582, 7.816], [7.79, 5.634, 11.357], [3.934, 6.487, 6.438], [3.11, 8.396, 9.828], [9.583, 1.3, 7.765], [5.411, 6.386, 5.744], [4.66, 1.943, 6.718], [0.157, 7.94, 5.496], [6.974, 6.236, 6.215], [1.344, 9.558, 12.851], [3.242, 2.012, 9.886], [8.546, 2.584, 11.639], [1.915, 0.639, 7.954], [9.534, 1.0, 6.162], [1.792, 3.168, 8.083], [2.84, 7.321, 5.579], [8.152, 7.243, 8.777], [7.395, 0.229, 8.38], [2.162, 9.77, 5.693], [4.149, 7.168, 7.88], [7.429, 4.682, 5.897], [3.195, 5.057, 6.663], [1.643, 8.293, 6.076], [4.64, 2.509, 12.011], [5.207, 6.678, 10.131], [9.048, 9.944, 5.894], [7.467, 2.858, 7.81], [8.097, 7.045, 12.15], [5.264, 3.893, 10.1], [6.845, 0.344, 13.142], [4.41, 3.12, 7.807], [1.981, 0.748, 6.308], [4.725, 2.386, 10.414], [0.79, 1.718, 10.216], [5.509, 9.026, 9.124], [2.086, 2.077, 12.629], [7.337, 3.072, 6.202], [9.196, 7.953, 7.748], [1.437, 8.235, 7.673], [0.381, 8.753, 11.822], [4.994, 8.617, 20.998], [1.451, 8.787, 21.112], [3.262, 0.595, 24.273], [1.51, 6.993, 24.697], [6.823, 6.444, 19.216], [3.265, 9.842, 22.689], [8.576, 9.093, 17.104], [6.763, 9.849, 22.685], [10.261, 0.596, 24.271], [6.762, 7.322, 22.886], [10.243, 10.284, 20.585], [6.762, 0.599, 24.269], [8.456, 8.692, 20.892], [6.733, 1.07, 19.116], [6.762, 2.072, 22.879], [8.385, 2.236, 19.112], [8.513, 8.436, 23.169], [8.513, 4.553, 24.642], [6.762, 5.848, 24.274], [1.514, 3.181, 23.171], [5.013, 4.552, 24.646], [1.562, 3.368, 20.94], [8.442, 7.88, 18.806], [1.56, 2.219, 19.076], [6.673, 8.941, 18.952], [4.215, 5.979, 19.589], [4.857, 1.962, 17.182], [3.4, 3.546, 18.84], [1.512, 4.551, 24.642], [10.263, 7.317, 22.876], [1.55, 0.762, 20.662], [8.515, 6.996, 24.696], [9.881, 6.342, 19.442], [8.513, 3.185, 23.168], [3.262, 7.314, 22.883], [8.515, 0.789, 20.754], [5.011, 8.434, 23.173], [10.44, 4.699, 20.548], [8.513, 9.803, 24.644], [1.511, 9.801, 24.64], [10.266, 1.319, 18.961], [3.262, 2.064, 22.881], [4.762, 3.309, 21.04], [10.204, 8.401, 14.866], [5.01, 6.994, 24.701], [5.057, 7.66, 19.206], [10.263, 2.067, 22.881], [11.086, 4.028, 18.698], [1.37, 6.816, 17.613], [3.297, 4.643, 20.614], [5.012, 3.185, 23.171], [3.839, 3.675, 16.775], [3.286, 0.826, 18.92], [3.21, 10.035, 20.599], [3.262, 5.845, 24.274], [6.762, 4.6, 22.687], [5.012, 1.744, 24.697], [5.014, 9.802, 24.646], [5.044, 2.125, 19.4], [8.511, 1.746, 24.694], [10.26, 9.845, 22.686], [4.949, 0.633, 20.811], [6.802, 10.128, 20.608], [10.263, 4.594, 22.685], [1.512, 1.742, 24.7], [1.643, 5.97, 20.723], [1.256, 7.534, 19.556], [3.048, 5.458, 16.118], [10.262, 5.847, 24.268], [8.891, 3.46, 20.705], [1.513, 8.43, 23.168], [3.264, 4.593, 22.69], [8.348, 1.408, 16.997], [5.321, 0.613, 13.616], [1.449, 9.742, 14.807], [8.797, 10.514, 16.023], [2.288, 9.278, 16.468], [2.896, 0.481, 14.713], [7.713, 10.455, 14.457], [8.426, 6.388, 17.288], [2.19, 7.573, 14.661], [10.644, 0.384, 15.434], [3.365, 0.672, 16.914], [2.902, 7.228, 16.569], [7.048, 5.004, 17.967], [6.593, 3.553, 19.092], [10.131, 5.294, 17.369], [10.474, 5.473, 15.255], [10.308, 8.91, 19.08], [8.666, 3.929, 17.751], [10.953, 6.887, 14.241], [2.202, 2.232, 16.996], [3.949, 3.116, 14.761], [5.624, 4.736, 16.834], [3.79, 1.824, 13.541], [1.221, 4.136, 11.143], [4.583, 7.633, 17.143], [3.078, 8.533, 19.146]]}, "run_times": ["melt and quench of 2 cells with the learned potential PET-MAD, 64 runs (170 atoms): 2,147 to 6,907 s each on 4 vCPUs (AMD EPYC, Intel Xeon).", "r²SCAN relaxation, 126 runs (170 atoms): 148 to 974 s each on 16 vCPUs (AMD EPYC, Intel Xeon).", "HSE06 single point, 4 runs (170 atoms): 543 to 800 s each on 16 vCPUs (AMD EPYC, Intel Xeon)."]}